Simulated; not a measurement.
{"formula": "NiPtZn2", "space_group": "I4/mmm", "property": "Bader charges", "method": {"name": "r²SCAN, with Bader's analysis of the density", "program": "our DFT code", "known_error": "In our tests on over 100 crystals, our DFT code's and VASP's mean charges of an element differed by 0.01 e in the median, and by about 0.3 e at most, in perchlorates, where our DFT code's match a calculation with all the electrons."}, "notes": ["A Bader charge is not an oxidation state: in a salt it's usually smaller, and in an alloy it also counts how the atoms share the space.", "Our own script averages the atoms' charges, and gives any maximum of the density on a bond between two like atoms of a non-metal or metalloid to those atoms.", "Electrons between the atoms, as in an electride, count as an atom's unless the density has a maximum there.", "The values leave out spin–orbit coupling."], "values": {"mean_charges_e": {"Ni": 0.01, "Pt": -0.98, "Zn": 0.48}, "mean_basin_volumes_Å3": {"Ni": 11.8, "Pt": 18.9, "Zn": 10.6}}, "structure": {"cell": {"a": 3.891, "c": 6.853}, "sites": [["Ni", "2a", 0, 0, 0], ["Pt", "2b", 0, 0, 0.5], ["Zn", "4d", 0, 0.5, 0.25]], "relaxed_in": "r²SCAN", "starting_structure": "a calculated one from the Open Quantum Materials Database"}, "ground_state": {"method": "r²SCAN", "program": "our DFT code", "energy_above_hull_meV_per_atom": 0, "magnetic_order": "none"}, "run_times": {"this_property": ["Our DFT code, r²SCAN single point with Bader charges (4 atoms, 4,000 k-points): 25 s on 4 vCPUs (AMD EPYC)."]}}